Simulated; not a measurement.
{"formula": "PtS2", "space_group": "R-3m", "property": "point defect", "of": {"defect": "Br on S's site"}, "method": {"name": "r²SCAN+rVV10 supercell at one k-point, searched from several starting structures in PBEsol, corrected for its size, and set against HSE06's band edges", "program": "VASP 6.6.1, with our DFT code for the band edges and the permittivity, and pydefect 0.10.1 for the correction"}, "notes": ["Charges from +1 to −3 were calculated, in a supercell of 48 atoms whose images lie 10.2 Å apart. There, at one mean-value k-point, away from Γ, VASP relaxed 15 defect structures with PBEsol, and then, with r²SCAN+rVV10, the best at each charge that the defect held. A relaxation stops, often at its first step in the second functional, once it is predicted to gain under 4 meV more in the first or 8 meV in the second, and that gain is counted. One that runs out of steps may have up to 50 meV left. The size correction (after Kumagai and Oba) uses a static permittivity of 4.1 to 13.3 by axis.", "Br₂ is taken as no richer than at 1000 K and 1 bar, and all else is at 0 K.", "The remaining notes are on the crystal's structure and ground state.", "The gap in r²SCAN+rVV10 is typically 20 to 30% too narrow, by our tests."], "caution": "Some of these results are doubtful; see the notes after them.", "values": {"host_band_gap_eV": 2.07, "stable_charges": [1, 0, -1], "transition_levels": [{"charges": "+1/0", "above_valence_band_eV": 1.33, "below_conduction_band_eV": 0.74}, {"charges": "0/-1", "above_valence_band_eV": 1.85, "below_conduction_band_eV": 0.22}], "formation_energy_with_fermi_level_at_valence_band_top_eV": {"+1": 0.52, "0": 1.86, "-1": 3.71, "-2": 5.93, "-3": 8.35}, "formation_energy_with_fermi_level_in_mid_gap_eV": 1.56, "growth_for_these_energies": {"favours_the_defect": "most", "chemical_potentials_from_elements_at_0_K_eV": {"Br": -1.08, "S": -0.18}, "in_equilibrium_with": ["Br₂ gas at 1000 K and 1 bar", "solid PtS from the Materials Project"]}, "unpaired_electrons": {"+1": 0, "0": 1, "-1": null}, "capture_of_a_carrier": {"charge_before": 0, "captures": "hole", "zero_phonon_line_eV": 1.33, "relaxation_energy_eV": 0.46, "mean_phonon_energy_meV": 25, "huang_rhys_factor": 18.8, "classical_barrier_to_nonradiative_capture_eV": 0.41, "emission_peak_if_radiative_eV": 0.87, "emission_width_at_300_K_eV": 0.38}}, "structure": {"cell": {"a": 3.523, "c": 18.561}, "sites": [["Pt", "3a", 0, 0, 0], ["S", "6c", 0, 0, 0.4005]], "relaxed_in": "r²SCAN+rVV10", "starting_structure": "a calculated one from the Alexandria database"}, "ground_state": {"method": "r²SCAN+rVV10", "program": "our DFT code", "energy_above_hull_meV_per_atom": 38, "magnetic_order": "none"}, "notes_on_the_results": {"notes": ["Aligned by the mean electrostatic potential, HSE06's valence-band top lies 0.30 eV below r²SCAN+rVV10's, and its conduction-band bottom 0.28 eV above r²SCAN+rVV10's, whose gap is 1.49 eV with the supercell's settings. These values leave out spin–orbit coupling, which widens the ground state's gap by 0.03 eV. Unless it is said below, a deep level stays put while those edges move, so its depth changes by that edge's shift.", "At a charge of +1, it has 3 Pt at 2.60 Å, where S had 3 Pt at 2.39 Å, and lies 0.4 Å off the site. At a charge of 0, with one unpaired electron and 77% of the atoms' spin on one Pt and one S, it has 3 Pt at 2.57 to 2.99 Å, where S had 3 Pt at 2.39 Å, and lies 0.6 Å off the site. At a charge of −1, it has 2 Pt at 2.57 Å, where S had 3 Pt at 2.39 Å (of which 1 Pt is now 3.17 Å away), and lies 0.7 Å off the site.", "At a charge of −3 it or the atoms near it can rearrange, but the best such structure that was found misses being stable by 0.49 eV where it comes nearest: it has 1 Pt at 2.52 Å and 1 S at 2.85 Å, where S had 3 Pt at 2.39 Å (of which 2 Pt are now 3.28 Å away), and lies 1.2 Å off the site.", "At a charge of 0 the defect can capture a hole from the valence-band top, which frees 1.33 eV. The atoms then move, by 4.1 amu^½ Å in mass-weighted distance, and give 0.46 eV to phonons, so the emission peaks at 0.87 eV. By the forces that set off that motion, the phonons' mean energy is 25 meV, and so the Huang–Rhys factor is 19. That makes the band 0.25 eV wide at half its height in the cold, and 0.38 eV at 300 K. The two states' parabolas cross 0.41 eV up, which is the classical barrier to capture without light. Any error in HSE06's gap passes into these energies. Stiff modes rule the phonons' mean energy, so the Huang–Rhys factor is a lower bound. In our tests in GaN, this method's emission peaks were 0.15 to 0.9 eV too low.", "The spin isn't settled, since with two unpaired electrons the charge of −1 lies only about 0.02 eV higher than with none.", "At a charge of −2, where it isn't stable, the last carriers may be the band's own, which only so small a cell holds near the defect. The level (0/−1) lies inside r²SCAN's own conduction band, and would leave the gap if it moved with that edge to HSE06's. Each charge's spin was chosen at a k-point that splits degenerate levels, and in PBEsol unless another came close there, so a higher one may be the true one. Only the nearest neighbours are listed, so longer bonds may be left out.", "The remaining notes are on the crystal's structure and ground state.", "The crystal lies 38 meV per atom above another structure of this formula, a measured one (COD 1541044) in space group P-3m1."], "on_the_method": {"known_error": "Twenty donors' levels were 0.15 eV from measured ones on average, but the seven deeper than 0.1 eV were 0.4 off and the worst 1.4; formation energies were 0.5 eV off for Schottky and Frenkel pairs, nearly all in halides, and a like calculation of neutral oxygen vacancies was 0.8 eV off."}}, "run_times": {"this_property": ["Our DFT code, r²SCAN single point, 2 runs (3 atoms): 3 s (196 k-points) and 5 s (578 k-points) on 4 vCPUs (AMD EPYC).", "Our DFT code, r²SCAN single point with band energies, 3 runs (3 atoms, 196 k-points): from 3 s (bands at 100 k-points) to 5 s (bands at 70 k-points) on 4 vCPUs (AMD EPYC), summing to 11 s.", "Our DFT code, HSE06 single point with band energies (3 atoms, 196 k-points, bands at 6 k-points): 31 s on 16 vCPUs (AMD EPYC).", "Our DFT code, r²SCAN single point with band energies (3 atoms, 256 k-points, bands at 4 k-points): 5 s on 4 vCPUs (AMD EPYC).", "Our DFT code, r²SCAN DFPT Γ-point phonons, permittivity and Born charges with their ground state (3 atoms, 256 k-points, further k-points of its own for the field's response): 29 s on 4 vCPUs (AMD EPYC).", "pydefect, finite-size charge corrections, 25 runs: 2 to 3 s each on 4 vCPUs, summing to 56 s.", "Its runs, timed or not, include those on the perfect crystal, and any on an element, but not those behind its hull of competing phases."]}}